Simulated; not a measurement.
{"formula": "Li3VO4·6H2O", "space_group": "R3", "property": "orbital make-up of the electronic states", "method": {"name": "r²SCAN, with Löwdin's projections of the states", "program": "our DFT code", "known_error": "In our tests on 61 crystals, our DFT code and VASP agreed within 0.05 eV on a centre and 1 point on a share nine times in ten, but another choice of orbitals often changes a share by 10 to 60% of itself, and typically moves a centre by 0.1 eV, or by 0.3 for an early metal's d and 0.7 for a metal's p."}, "notes": ["Our DFT code projects the states on free atoms' orbitals, made orthogonal by Löwdin's method, and our own script averages over energy, so counts and shares are approximate.", "A shell's centre is the mean energy of the middle 80% of its filled states, over all its element's atoms, and its marks are the means around their 10% and 90% points. Its count includes its share of the bonds, so a formally empty shell has one too.", "What a shell has below the lowest energy that is counted, as in the 2s bands of N, O and F, is left out, so its count can be short.", "Energies are from the valence-band top, and states are counted down to −12 eV. A shell may have gaps between its marks, so its centre is a mean and needn't be a level. Weight in a distant band can pull a mark far out, and the centre too.", "The shares of the highest filled and the lowest empty state are means over any states that are degenerate with them. Those within 0.3 eV can differ, since a flatter band nearby can outweigh that state.", "The rest of the states lies in shells that aren't named, such as most elements' outer s, or in no orbital, as between the atoms. Most metals' empty p shells aren't projected on, so their neighbours' counts and shares take in part of that weight.", "The remaining notes are on the crystal's structure and ground state.", "In a chromate or an alkali metal's vanadate, the gap in r²SCAN can be too wide, as four were by 15 to 23% in our tests."], "values": {"filled_shells": {"V 3d": {"electrons_per_atom": 3.0, "centre_eV": -2.23, "lower_mark_eV": -3.8, "upper_mark_eV": -1.7}, "O 2p": {"electrons_per_atom": 5.0, "centre_eV": -2.58, "lower_mark_eV": -6.5, "upper_mark_eV": -0.4}, "H 1s": {"electrons_per_atom": 0.4, "centre_eV": -6.16, "lower_mark_eV": -6.9, "upper_mark_eV": -3.9}}, "shares_within_0.3_eV_of_the_valence_band_top_percent": {"O 2p": 98, "H 1s": 1, "the rest": 1}, "shares_within_0.3_eV_of_the_conduction_band_bottom_percent": {"V 3d": 68, "O 2p": 26, "H 1s": 3, "the rest": 3}, "shares_of_the_highest_filled_state_percent": {"O 2p": 99, "the rest": 1}, "shares_of_the_lowest_empty_state_percent": {"V 3d": 68, "O 2p": 23, "H 1s": 4, "the rest": 5}}, "structure": {"cell": {"a": 9.581, "c": 8.663}, "sites": [["Li", "9b", 0.0385, 0.8146, 0], ["V", "3a", 0, 0, 0.564], ["O", "3a", 0, 0, 0.3662], ["O", "9b", 0.0102, 0.7609, 0.2242], ["O", "9b", 0.1646, 0.4624, 0.6022], ["O", "9b", 0.1822, 0.0344, 0.6323], ["H", "9b", 0.0017, 0.8491, 0.2767], ["H", "9b", 0.0854, 0.3462, 0.618], ["H", "9b", 0.1191, 0.781, 0.2553], ["H", "9b", 0.1726, 0.4724, 0.4873]], "relaxed_in": "r²SCAN", "starting_structure": "a calculated one from the Materials Project"}, "ground_state": {"method": "r²SCAN", "program": "our DFT code", "energy_above_hull_meV_per_atom": 5, "magnetic_order": "none"}, "run_times": {"this_property": ["Our DFT code, r²SCAN single point with density of states (26 atoms, 5×5×5 k-mesh, 10×10×10 k-mesh for the density of states): 31 s on 16 vCPUs (AMD EPYC)."]}}